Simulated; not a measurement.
{"film": "amorphous In–Ga–Sn–Zn oxide (In:Ga:Sn:Zn = 2:1:1:2)", "defect": "one added H", "series": "Added H atoms in amorphous In–Ga–Sn–Zn oxide (In:Ga:Sn:Zn = 2:1:1:2), from site to site", "method": "Plane-wave PAW DFT in our DFT code, at the one k-point (¼, ¼, ¼) and at the film's own fixed lattice. r²SCAN found the structures, with the middle of a smooth cutoff at 330 eV in the searches and then at 540 eV. HSE06, DD-PBE0 and HISS are single points at those structures, at 510 eV. DD-PBE0 has 1/ε∞ = 0.259 of exact exchange, by the film's calculated ε∞, and HISS is a double range-separated hybrid. An even number of electrons was relaxed without spin, and then tested for a lower magnetic state in r²SCAN, but in the hybrids only at saddles with a narrow gap. \"HSE06, relaxed\" is no single point, but has each structure converged again in HSE06. At each charge DFT relaxed starting structures about the site, and for a full shell that stayed there a learned potential proposed more. The lowest form at the site was taken, which needn't be the lowest in the cell. Where hops were searched, it then settled, step by step, into any lower minimum that it reaches with its electrons kept, either over less than 0.2 eV or, if that minimum is no hop away, by a way no higher than its lowest hop. Values are for the settled form unless they say otherwise. H was searched throughout one sphere, of radius 3.5 Å about an O, so its forms lie at different places. At +1 it's a hydroxyl. At −1 it was searched as H⁻ on metal, and separately as a hydroxyl beside two electrons that metals trap within 4.2 Å of the H, and a level takes the lower of those in each method unless it says otherwise. That second search mostly began by drawing two metals together as the O between them made way, or by making room for a lone pair on any Sn, Sb or Ge. It had no learned potential, hops or settling, so how fast its form arises is unknown, and charge 0 wasn't started from it. A formation energy has the Fermi level at the conduction edge, counts O from ½O₂ and H from ½H₂ at rest, and has Kumagai and Oba's correction for a charge's images. A level (q/q′) is the Fermi level at which those charges tie. Levels are counted from the same method's conduction edge in the perfect cell, with its atoms at rest, so a negative one is in the gap and a positive one in the band. That edge is at Γ, from a 2×2×2 mesh. Electrons that spread over more than a quarter of the atoms are the band's, and give no value. Atoms' shares and charges, lengths and harmonic wavenumbers are r²SCAN's. A free energy adds the ideal gas and three modes for each atom that comes or goes, and no other change in the film's vibrations or edges. To see whether the glass itself had relaxed, each full shell's form was undone, with any missing O put back in the best of up to 25 holes. A form one hop away wasn't, and may include such a gain. It's the end of one of the lowest few hops, and others may end lower. A metal counts as bonded to O and to H within 2.65 and 2.45 Å for In, 2.35 and 2.2 Å for Ga, 2.6 and 2.35 Å for Sn and 2.5 and 2.25 Å for Zn. A bond to O is broken or made if it passes that by 0.15 Å on both sides. Coordinates are in Å from the O, the vacant site, the H or the middle of two H.", "film's_making": "The film is modelled by 6 cubic and periodic cells of 145 atoms, with no surface and no hydrogen of their own. They're fully oxidised (In at +3, Ga at +3, Sn at +4, Zn at +2), so no cation dopes them, and they have no carriers. A learned potential cooled each from a melt, at 30 K/ps from 1,900 to 700 K, at no pressure. Its cations began mixed at random, and cells so small can't show whether they would separate. 1 more of this film's cells was dropped for beginning to crystallise. r²SCAN relaxed the cells to zero pressure, though a cube keeps a shear stress, mostly of 1 to 2 GPa, and aged them: it put a vacancy (neutral, and +2) or a proton at each O, or a hydride beside each metal atom, relaxed, undid that and relaxed again, and kept forms that were over 0.04 eV lower with no O–O or metal–metal bond. A wider search can still find lower ones. A sputtered or ALD film isn't made so, and its structure may differ.", "known_errors": "A random sample of defects was repeated, across some tens of amorphous oxides of In or Sn with various other cations. At the same structures, 34 r²SCAN levels differed in VASP by 0.03 eV, and 70 formation energies by 0.05 (root mean squares; 2 and 4% of the gap). From each method's conduction edge, 136 levels lay on average 0.53 eV higher in r²SCAN than in the RPA with G₀W₀'s edge, and 0.38 higher in HSE06 (20 and 14% of G₀W₀'s gap). DD-PBE0's and HISS's differed from the RPA's by 2 and 4% of it (root mean squares), though their gaps are 19 and 23% wider. None of those was a one-electron level, or that of a hydroxyl's own search. At 16 sites in ten oxides with other cations than In, Ga and Zn, about 50% more starts were added to r²SCAN's search for a hydroxyl at −1. Fourteen kept their energy within 0.05 eV. One came out 0.09 eV higher, and one 0.74 lower, which lowers its level by about a third of r²SCAN's gap. The following tests are of the same methods in amorphous In–Ga–Zn oxides. At 34 sites r²SCAN's search was repeated with twice the effort and another seed. Of their 60 forms, 49 kept their energy within 0.05 eV. Seven came out lower, by up to 0.4 eV (about 30% of r²SCAN's gap), and four higher, by up to 0.75. Forms in five compositions were relaxed again in cells eight times as large, in r²SCAN at the lower cutoff and with no new search. Some bare vacancies then gave their electrons to the band, and fell by 0.4 to 1.5 eV (30% of r²SCAN's gap or more), so the small cell can hold forms that a film wouldn't. They were all three neutral ones whose filled level lay within 0.3 eV of the conduction edge, three of 13 from there to 0.7, and seven of nine at +1 within 0.6, but none of 13 deeper forms. With electrons kept at the defect, 39 levels moved by 0.05 eV (root mean square; 4% of that gap), and 81 formation energies by 0.06, but 20 others, in which more than five atoms move over 0.5 Å, by 0.18 (15%). Those tests were made before the hydroxyl was searched at −1. With about twice the starts its energy stayed within 0.05 eV at 17 of 24 sites, fell at six, by up to 0.3 eV (about 25% of r²SCAN's gap), and rose at one, by 0.4. A site then also starts from the whole cell's other minima, which lowered about one in eight, by a median of 0.3 eV and up to 1.2. Others may be missed by as much. In cells eight times as large, 20 forms with two electrons trapped beside one H were relaxed again too. Five of the nine whose filled level lay over r²SCAN's conduction edge or within 0.3 eV of it gave them to the band, but none of 11 deeper ones. With their electrons kept, their levels moved by 0.05 eV (root mean square; 3% of r²SCAN's gap). With the hydroxyl, 13 r²SCAN levels differed in VASP by 0.02 eV (2% of the gap), and 11 lay on average 0.57 eV over the RPA's, HSE06's 0.36 over, DD-PBE0's 0.04 under and HISS's 0.06 over (19, 12, 1 and 2% of G₀W₀'s gap). The correction for images puts its whole charge at the H, which by a model of two point charges lowers its level by about 0.02 eV.", "lab_check": "Nothing that this method gives for defects in this film has been checked against measurements. Against six measured amorphous oxides with Sn or Mg, HSE06's gaps were on average 31% too narrow, and HISS's and DD-PBE0's 12 and 15% off (root mean squares). What follows is of the same method in oxides of In, Ga and Zn alone. We found no measured thermodynamic level or formation energy of this defect in an amorphous film, so those and their trends with composition are unchecked. r²SCAN and HSE06 make H a shallow donor in crystalline ZnO, In₂O₃ and β-Ga₂O₃, as H or muonium is observed to be, while DD-PBE0 and HISS put its (+1/−1) level 0.3 eV under β-Ga₂O₃'s conduction edge. In dense amorphous InGaZnO₄ each method makes the lowest H⁺ stabler than the lowest H⁻ up to the conduction edge, in all eight cells, and in HSE06 no neutral atom was stable at any of 58 sites, as measured carriers and muons imply. A hydroxyl beside two trapped electrons, which was searched after that check, is stabler than the cell's lowest H⁺ at the edge in one of them in DD-PBE0 and HISS, and in none in r²SCAN or HSE06. With no bar set, H⁻'s filled level there (at the 50 or so sites where it stood out from the valence band) was on average 27% shallower in HSE06 than a measured state that grows with H but may be OH's, and 3 to 6% deeper in HISS and DD-PBE0. Five of hydrogen's harmonic wavenumbers in crystalline ZnO and In₂O₃ were 5.3% from measured ones in r²SCAN (root mean square, with the stretches' anharmonicity taken out), which just misses our bar of 5%. HSE06's gap of amorphous InGaZnO₄ is 21% under measured ones, and DD-PBE0's and HISS's are 8 to 9% over.", "cell": {"atoms": "In20 Ga10 Sn10 Zn20 O85", "side_Å": 12.21, "film's_density_g/cm³": 6.36}, "site": "cell 6, site 81, an O that was chosen at random, apart from its cell's others", "cell's_gap_eV": {"r²SCAN": 0.88, "HSE06": 1.97, "DD-PBE0": 2.75, "HISS": 2.88, "HSE06, relaxed": 2.05}, "calculated_static_permittivity_in_the_correction": 14.9, "charges": [{"charge": "+1", "starting_structures": "60, of which 12 went to another place or bonding", "hydrogen_is": "a hydroxyl", "hydrogen": [{"nearest_O_Å": 1.044, "next_O_Å": 1.44, "between_those_O_Å": 2.49, "nearest_O's_metals": "Ga at 1.91 Å (5 O), In at 2.08 Å (5 O)", "Bader_charge_e": 0.64}], "from_the_chosen_site_Å": 3.32, "film's_change": {"furthest_move": "Zn by 1.24 Å", "move_over_0.5_Å": "2 Zn and 2 O", "bonds_broken": "1 In–O and 2 Zn–O", "bonds_made": "2 Zn–O"}, "atoms_within_3.5_Å_xyz": "H 0.00 0.00 0.00; O -0.93 0.24 0.41; O 1.31 -0.26 -0.55; Zn 0.93 1.08 -1.88; Ga -0.77 0.53 2.29; O 0.71 -0.82 2.29; Zn 2.27 -0.15 1.16; O -0.60 -1.61 -2.06; In -2.06 1.70 -0.56; Ga -1.64 -2.27 -0.71; O -0.97 1.22 -2.44; In 1.48 -2.13 -1.44; O 1.08 2.82 -0.97; O -0.35 -3.18 0.25; Zn 0.06 -2.61 2.02; O 2.68 1.70 1.41", "H's_wavenumbers_cm⁻¹": [2210, 1347, 1164], "formation_energy_eV": {"r²SCAN": -1.06, "HSE06": -0.81, "DD-PBE0": -0.46, "HISS": -0.24, "HSE06, relaxed": -0.76}, "of_which_the_images'_correction_in_r²SCAN_eV": 0.09, "to_add_for_a_free_energy_eV": {"for its H, against 0.05 bar of H₂": {"100 °C": 0.41}}}, {"charge": "0", "searched_without": "any start from the hydroxyl beside trapped electrons, which with one electron may be a form too, and the lowest", "starting_structures": "2, of which 1 trapped their charge elsewhere in the film and 1 gave electrons to the conduction band", "no_form": "r²SCAN found none here, and the hybrids weren't tried."}, {"charge": "−1", "searched_as": "H⁻ on metal", "starting_structures": "45, of which 4 went to another place or bonding and 9 gave electrons to the conduction band", "hydrogen_is": "H on metal", "hydrogen": [{"nearest_O_Å": 2.282, "its_metals": "Zn at 1.69 Å (3 O), In at 1.80 Å (4 O)", "Bader_charge_e": -0.44}], "from_the_chosen_site_Å": 1.75, "film's_change": {"furthest_move": "O by 0.73 Å", "move_over_0.5_Å": "1 O", "bonds_broken": "1 Zn–O", "bonds_made": "1 In–O"}, "atoms_within_3.5_Å_xyz": "H 0.00 0.00 0.00; Zn -0.79 -0.61 1.37; In 0.82 -1.12 -1.15; O -0.07 1.25 1.91; O 1.85 1.40 -0.85; O -2.41 0.34 0.78; Ga 0.29 1.94 -1.68; Zn 1.76 1.59 1.05; O 0.03 0.31 -2.62; O 1.18 -2.28 0.61; O -1.29 -1.74 -1.65; In -1.65 2.38 0.81; O -1.34 2.53 -1.21; O -1.49 -2.39 1.64; O 2.86 0.22 1.73; In -3.25 -0.77 -0.90", "H's_wavenumbers_cm⁻¹": [1745, 1117, 635], "highest_filled_Kohn–Sham_level_with_over_8%_on_H,_where_near_or_over_the_valence_edge_eV": {"HSE06": -1.95, "DD-PBE0": -2.71, "HISS": -2.78, "HSE06, relaxed": -2.05}, "formation_energy_eV": {"r²SCAN": 1.38, "HSE06": 1.2, "DD-PBE0": 0.85, "HISS": 0.72, "HSE06, relaxed": 1.17}, "of_which_the_images'_correction_in_r²SCAN_eV": 0.12, "to_add_for_a_free_energy_eV": {"for its H, against 0.05 bar of H₂": {"100 °C": 0.33, "250 °C": 0.45}}}, {"charge": "−1", "searched_as": "a hydroxyl beside two trapped electrons", "starting_structures": "104, of which 54 gave electrons to the conduction band, 14 went to another place or bonding and 4 trapped their charge elsewhere in the film", "hydrogen_is": "a hydroxyl", "hydrogen": [{"nearest_O_Å": 0.993, "next_O_Å": 1.68, "between_those_O_Å": 2.67, "nearest_O's_metals": "Zn at 1.99 Å (4 O), In at 2.09 Å (5 O)", "Bader_charge_e": 0.61}], "trapped_electrons": {"of_the_highest_filled_level": "Sn with 3 O has 29% (and gains 0.88 e)"}, "from_the_chosen_site_Å": 2.38, "film's_change": {"furthest_move": "Sn by 0.81 Å", "move_over_0.5_Å": "1 Sn, 3 O, 1 Ga and 1 Zn", "bonds_broken": "2 Sn–O and 2 Zn–O", "bonds_made": "1 In–O and 1 Ga–O"}, "atoms_within_3.5_Å_xyz": "H 0.00 0.00 0.00; O -0.76 -0.45 -0.46; O 1.22 0.94 0.68; Zn 0.09 2.28 -0.04; Zn -2.45 -0.03 0.50; Zn 1.70 -1.78 0.51; In -0.75 -0.04 -2.50; O -1.71 1.89 0.79; O 0.07 2.04 -1.95; O 1.44 -1.18 2.27; Sn 1.45 0.82 2.70; O 2.99 -0.87 -0.67; Zn 3.11 0.84 0.27; O 0.84 -1.27 -3.04; Sn -0.96 -3.29 -0.34", "H's_wavenumbers_cm⁻¹": [3112, 1050, 1006], "trapped_electrons'_Kohn–Sham_level_eV": {"r²SCAN": 0.09, "HSE06": -0.39, "DD-PBE0": -1.08, "HISS": -0.78, "HSE06, relaxed": -0.64}, "formation_energy_eV": {"r²SCAN": 1.15, "HSE06": 1.03, "DD-PBE0": 0.7, "HISS": 0.87, "HSE06, relaxed": 0.98}, "of_which_the_images'_correction_in_r²SCAN_eV": 0.07, "relaxed_at_+1,_in_r²SCAN_at_the_lower_cutoff": {"over_the_form_given_at_+1_eV": 1.3, "film's_furthest_atom_from_its_first_place_Å": 0.92}}], "level_(+1/−1)_from_the_conduction_edge_eV": {"r²SCAN": 1.11, "HSE06": 0.92, "DD-PBE0": 0.58, "HISS": 0.48, "HSE06, relaxed": 0.87}, "that_level_with_each_form_at_−1_eV": {"searched as H⁻ on metal": {"r²SCAN": 1.22, "HSE06": 1.0, "DD-PBE0": 0.65, "HISS": 0.48, "HSE06, relaxed": 0.96}, "searched as a hydroxyl beside two trapped electrons": {"r²SCAN": 1.11, "HSE06": 0.92, "DD-PBE0": 0.58, "HISS": 0.56, "HSE06, relaxed": 0.87}}, "stable_charge_at_the_conduction_edge,_before_any_hop": {"r²SCAN": "+1", "HSE06": "+1", "DD-PBE0": "+1", "HISS": "+1", "HSE06, relaxed": "+1"}, "those_methods_agree_on_it": true, "repeats": [{"method": "Exact exchange with RPA correlation in our DFT code, on r²SCAN's orbitals, with a screening cutoff of 200 eV and at the same k-point and structures. The program warns of so coarse a mesh, but in one InGaZnO₄ cell a 2×2×2 one moved a level and two barriers by under 0.01 eV (about 1% of a barrier). The gap and the edge are G₀W₀'s, on r²SCAN, with a 2×2×2 mesh and a screening cutoff of 100 eV, and the images' correction is r²SCAN's.", "cell's_gap_eV": 2.33, "level_(+1/−1)_with_the_first_form_at_−1,_from_the_conduction_edge_eV": 0.62}], "notes": ["At charge +1, the film doesn't go back once the defect is undone, but in r²SCAN stays 0.13 eV over where it began.", "In the second form at −1, in r²SCAN, the highest filled level lies over the conduction edge or within 0.3 eV of it, so in a larger cell the band may take its electrons.", "In the second form at −1, the film doesn't go back once the defect is undone, but in r²SCAN stays 0.20 eV over where it began."], "note_on_the_runs": "A run of rough relaxations has up to four, with the time of all and the steps of the longest.", "run_times": ["rough r²SCAN relaxations of a search, in our DFT code, 62 runs (145 to 146 atoms): 64 to 2,163 s each on 4 vCPUs (AMD EPYC, Intel Xeon).", "relaxations with a learned potential, and not DFT, 2 runs (146 atoms): 6 s each on one shared H100.", "r²SCAN relaxation and single point, in our DFT code, 6 runs (145 to 146 atoms): 122 to 581 s each on 8 vCPUs (AMD EPYC, Intel Xeon).", "single points in HSE06, DD-PBE0, HISS, with the search for lower states, in our DFT code, 4 runs (145 to 146 atoms): 43 to 102 s each on one H100.", "HSE06 relaxation and single point, in our DFT code, 4 runs (145 to 146 atoms): 22 to 30 s each on one H100.", "r²SCAN force constants by finite differences, in our DFT code, 3 runs (146 atoms): 260 to 534 s each on 8 vCPUs (AMD EPYC, Intel Xeon).", "the molecule H₂ in each method, in our DFT code (2 atoms): 61 s on one H200.", "single point with r²SCAN, then GW, in our DFT code (145 atoms): 34 s on one H100.", "single point with r²SCAN, then the RPA, in our DFT code, 2 runs (146 atoms): 65 to 68 s each on one H100.", "single points in r²SCAN, HSE06, DD-PBE0, HISS, with the search for lower states, in our DFT code (145 atoms): 96 s on one H100.", "single points in HSE06, with the search for lower states, in our DFT code (145 atoms): 41 s on one H100."]}